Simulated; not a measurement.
{"formula": "LiBaB3S6", "space_group": "Cc", "property": "elastic stiffness", "method": {"name": "r²SCAN, from the stresses under strains of about 1% with the atoms relaxed, at 0 K", "program": "dft", "known_error": "In our tests of r²SCAN on semiconductors and insulators without moments, the bulk modulus was typically 6% from the measured one (167 crystals), and the shear modulus 4%, mostly too high (57)."}, "notes": ["The constants are the independent ones, in Voigt's notation, with x along a and y in the plane of a and b.", "The first three moduli are a polycrystal's, as Hill's means of Reuss's and Voigt's bounds, and they give the sound speeds and the Debye temperature. The hydrostatic bulk modulus is a single crystal's, in the limit of zero pressure. The minimum conductivity is Cahill's estimate of what vibrations alone would carry in the same solid fully disordered, at high temperature, and isn't the crystal's.", "An elastically stable crystal can still have unstable vibrations.", "The remaining notes are on the crystal's structure and ground state.", "The gap in r²SCAN is typically 20 to 30% too narrow, by our tests."], "caution": "Some of these results are doubtful; see the notes after them.", "values": {"bulk_modulus_GPa": 22.7, "shear_modulus_GPa": 10.1, "young_modulus_GPa": 26.4, "poisson_ratio": 0.31, "elastically_stable": true, "elastic_constants_GPa": {"C11": 57.7, "C12": 19.1, "C13": 15.1, "C22": 55.3, "C23": 13.2, "C33": 22.0, "C44": 6.7, "C55": 6.0, "C66": 17.6, "C15": 6.6, "C25": 0.5, "C35": 0.0, "C46": 2.9}, "density_g_per_cm3": 2.47, "hydrostatic_bulk_modulus_GPa": 19.9, "bulk_modulus_bounds_GPa": [19.9, 25.5], "shear_modulus_bounds_GPa": [8.3, 11.9], "universal_anisotropy_index": 2.5, "bulk_over_shear_modulus": 2.25, "young_moduli_along_x_y_z_GPa": [38.2, 45.1, 16.3], "linear_compressibilities_along_x_y_z_per_TPa": [6.12, 7.22, 36.9], "longitudinal_sound_speed_km_per_s": 3.82, "transverse_sound_speed_km_per_s": 2.02, "mean_sound_speed_km_per_s": 2.26, "debye_temperature_K": 238, "minimum_lattice_thermal_conductivity_W_per_m_K": 0.55}, "structure": {"cell": {"a": 15.182, "b": 8.879, "c": 8.284, "beta": 117.45}, "sites": [["Li", "4a", 0, 0.1007, 0], ["Ba", "4a", 0.1577, 0.379, 0.4544], ["B", "4a", 0.1973, 0.042, 0.8814], ["B", "4a", 0.3281, 0.315, 0.9048], ["B", "4a", 0.417, 0.0003, 0.98], ["S", "4a", 0.0209, 0.3819, 0.0247], ["S", "4a", 0.0822, 0.0375, 0.3443], ["S", "4a", 0.2061, 0.2466, 0.8654], ["S", "4a", 0.2982, 0.0888, 0.4245], ["S", "4a", 0.3279, 0.4921, 0.3475], ["S", "4a", 0.4404, 0.202, 0.9879]], "relaxed_in": "r²SCAN", "starting_structure": "a measured one from the Crystallography Open Database"}, "ground_state": {"method": "r²SCAN", "program": "dft", "energy_above_hull_meV_per_atom": 0, "magnetic_order": "none"}, "notes_on_the_results": {"notes": ["The crystal is so anisotropic that its polycrystal's shear modulus, and what follows from that, is only a rough guide."]}, "run_times": {"this_property": ["r²SCAN relaxation in a fixed cell for the elastic constants, 9 runs (22 atoms, 48 k-points): from 24 s (4 steps) to 56 s (7 steps) on 16 vCPUs (AMD EPYC), summing to 5.9 min."]}}